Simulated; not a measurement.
{"series": "Capture at the levels of v_O in rutile GeO₂", "what_changes": "the charge", "about": "These values are gathered from the members' own records, and the series may have further members that aren't given here. A pair of members is compared in the methods that have both. The methods disagree on it if two put it in opposite orders, each by more than any stated margin, and it's otherwise too close to tell if one is within that margin. Signs are counted likewise. A percentage is null where the mean size is within the margin. Agreement between methods doesn't show that they're right.", "quantities": [{"quantity": "the level above the valence band, in eV", "methods_and_checks": ["DFT, in supercells of 120 to 224 sites, with the screened hybrid HSE06, r²SCAN with 1/ε∞ of exact exchange (DD-r²SCAN), the middle-range hybrid HISS and plain r²SCAN. Each has its own band edges and its own curves, along the line between the two charges' minima. A small v is a vacancy. HSE06's levels passed their lab check, missing 55 measured ones, mostly in Si, Ge and GaN, by 0.13 eV on average (10% of the gap), while HISS's and r²SCAN's failed it. HSE06's differences within a host missed by 0.14 eV, nearly their own mean size, its only three in oxides were about 0.4 eV too shallow, and no gate oxide or silicon nitride was checked."], "members": [{"member": "(+2/+1)", "note": "+1 is never the stable charge.", "HSE06": 2.77, "DD-r²SCAN": 3.41, "HISS": 3.63, "r²SCAN": 1.71}, {"member": "(+1/0)", "note": "+1 is never the stable charge.", "HSE06": 2.53, "DD-r²SCAN": 3.25, "HISS": 3.31, "r²SCAN": 1.58}], "agreement": {"margin": 0.03, "all methods": {"on_each_member's_sign": {"disagree": 0}, "on_each_pair's_order": {"disagree": 0}}, "DD-r²SCAN against HSE06": {"on_each_member's_sign": {"disagree": 0}, "on_each_pair's_order": {"disagree": 0}, "mean_difference": 0.68, "mean_absolute_difference_as_percent_of_the_mean_size": 25.7, "mean_absolute_difference_in_changes_between_members_as_percent_of_their_mean_size": 33.3}, "HISS against HSE06": {"on_each_member's_sign": {"disagree": 0}, "on_each_pair's_order": {"disagree": 0}, "mean_difference": 0.82, "mean_absolute_difference_as_percent_of_the_mean_size": 30.9, "mean_absolute_difference_in_changes_between_members_as_percent_of_their_mean_size": 33.3}, "r²SCAN against HSE06": {"on_each_member's_sign": {"disagree": 0}, "on_each_pair's_order": {"disagree": 0}, "mean_absolute_difference_as_percent_of_the_mean_size": 37.9, "mean_absolute_difference_in_changes_between_members_as_percent_of_their_mean_size": 45.8}}}, {"quantity": "the mean of the two charges' relaxation energies, in eV", "methods_and_checks": ["DFT, in supercells of 120 to 224 sites, with the screened hybrid HSE06, r²SCAN with 1/ε∞ of exact exchange (DD-r²SCAN), the middle-range hybrid HISS and plain r²SCAN. Each has its own band edges and its own curves, along the line between the two charges' minima. A small v is a vacancy. These missed their lab check: 20 in HSE06, mostly in GaN, were too large by 0.17 eV on average (53% of their mean), as an offset and not a factor, though changes within a host were good to 28%."], "members": [{"member": "(+2/+1)", "note": "+1 is never the stable charge. HSE06's, DD-r²SCAN's, HISS's and r²SCAN's rest on an extended curve.", "HSE06": 1.25, "DD-r²SCAN": 1.4, "HISS": 1.48, "r²SCAN": 1.19}, {"member": "(+1/0)", "note": "+1 is never the stable charge.", "HSE06": 1.3, "DD-r²SCAN": 1.38, "HISS": 1.49, "r²SCAN": 1.16}], "agreement": {"margin": 0.03, "all methods": {"on_each_member's_sign": {"disagree": 0}, "on_each_pair's_order": {"agree": 0, "disagree": 0}}, "DD-r²SCAN against HSE06": {"on_each_member's_sign": {"disagree": 0}, "on_each_pair's_order": {"agree": 0, "disagree": 0}, "mean_difference": 0.115, "mean_absolute_difference_as_percent_of_the_mean_size": 9.0, "mean_absolute_difference_in_changes_between_members_as_percent_of_their_mean_size": 140.0}, "HISS against HSE06": {"on_each_member's_sign": {"disagree": 0}, "on_each_pair's_order": {"agree": 0, "disagree": 0}, "mean_difference": 0.21, "mean_absolute_difference_as_percent_of_the_mean_size": 16.5, "mean_absolute_difference_in_changes_between_members_as_percent_of_their_mean_size": 80.0}, "r²SCAN against HSE06": {"on_each_member's_sign": {"disagree": 0}, "on_each_pair's_order": {"agree": 0, "disagree": 0}, "mean_difference": -0.1, "mean_absolute_difference_as_percent_of_the_mean_size": 7.8, "mean_absolute_difference_in_changes_between_members_as_percent_of_their_mean_size": 160.0}}}, {"quantity": "the classical barrier to capturing an electron, in eV, where the level is in the gap and the curves give one under 2.5", "methods_and_checks": ["DFT, in supercells of 120 to 224 sites, with the screened hybrid HSE06, r²SCAN with 1/ε∞ of exact exchange (DD-r²SCAN), the middle-range hybrid HISS and plain r²SCAN. Each has its own band edges and its own curves, along the line between the two charges' minima. A small v is a vacancy. These missed their lab check: half of 16 in HSE06 were 0.12 to 2.3 eV where the measured activation energy is under 0.09, so a high one doesn't show that the real capture is slow."], "members": [{"member": "(+2/+1)", "note": "+1 is never the stable charge. HSE06's, DD-r²SCAN's, HISS's and r²SCAN's rest on an extended curve.", "HSE06": 0.0, "DD-r²SCAN": 0.02, "HISS": 0.0, "r²SCAN": 0.02}, {"member": "(+1/0)", "note": "+1 is never the stable charge. HSE06's and DD-r²SCAN's rest on an extended curve.", "HSE06": 0.0, "DD-r²SCAN": 0.06, "HISS": 0.03, "r²SCAN": 0.0}], "agreement": {"margin": 0.03, "all methods": {"on_each_member's_sign": {"agree": 0, "disagree": 0}, "on_each_pair's_order": {"agree": 0, "disagree": 0}}, "DD-r²SCAN against HSE06": {"on_each_member's_sign": {"agree": 0, "disagree": 0}, "on_each_pair's_order": {"agree": 0, "disagree": 0}, "mean_difference": 0.04, "mean_absolute_difference_as_percent_of_the_mean_size": null, "mean_absolute_difference_in_changes_between_members_as_percent_of_their_mean_size": null}, "HISS against HSE06": {"on_each_member's_sign": {"agree": 0, "disagree": 0}, "on_each_pair's_order": {"agree": 0, "disagree": 0}, "mean_difference": 0.015, "mean_absolute_difference_as_percent_of_the_mean_size": null, "mean_absolute_difference_in_changes_between_members_as_percent_of_their_mean_size": null}, "r²SCAN against HSE06": {"on_each_member's_sign": {"agree": 0, "disagree": 0}, "on_each_pair's_order": {"agree": 0, "disagree": 0}, "mean_difference": 0.01, "mean_absolute_difference_as_percent_of_the_mean_size": null, "mean_absolute_difference_in_changes_between_members_as_percent_of_their_mean_size": null}}}, {"quantity": "the classical barrier to capturing a hole, in eV, where the level is in the gap and the curves give one under 2.5", "methods_and_checks": ["DFT, in supercells of 120 to 224 sites, with the screened hybrid HSE06, r²SCAN with 1/ε∞ of exact exchange (DD-r²SCAN), the middle-range hybrid HISS and plain r²SCAN. Each has its own band edges and its own curves, along the line between the two charges' minima. A small v is a vacancy. These missed their lab check: half of 16 in HSE06 were 0.12 to 2.3 eV where the measured activation energy is under 0.09, so a high one doesn't show that the real capture is slow."], "members": [{"member": "(+2/+1)", "note": "+1 is never the stable charge.", "r²SCAN": 0.04}, {"member": "(+1/0)", "note": "+1 is never the stable charge. r²SCAN's rests on an extended curve.", "r²SCAN": 0.02}]}]}